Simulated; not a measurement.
{"formula": "Sr3GaN3", "space_group": "Pnma", "property": "spin–orbit splittings at the band edges", "method": {"name": "r²SCAN with spin–orbit coupling", "program": "dft", "known_error": "In our tests on 11 semiconductors with no atom heavier than tellurium, r²SCAN's split-off energies were typically 5% under the measured ones (in Carrier and Wei, arXiv:cond-mat/0403409), while its gaps are usually too narrow, and its spin splittings have had only one test against measurement (Sakano et al., arXiv:1205.3005)."}, "notes": ["The bands, and so the gap, were made self-consistent with spin–orbit coupling, with no atom moved.", "The crystal has an inversion, which with time reversal keeps every level twofold, so no band's spins are split.", "Coordinates of k are in the reciprocal axes of the conventional cell.", "The remaining notes are on the crystal's structure and ground state.", "The gap in r²SCAN is typically 20 to 30% too narrow, by our tests."], "structure": {"cell": {"a": 11.325, "b": 3.621, "c": 11.705}, "sites": [["Sr", "4c", 0.0866, 0.25, 0.097], ["Sr", "4c", 0.2774, 0.25, 0.3057], ["Sr", "4c", 0.3719, 0.25, 0.0128], ["Ga", "4c", 0.0409, 0.25, 0.7106], ["N", "4c", 0.0412, 0.25, 0.3444], ["N", "4c", 0.0714, 0.25, 0.8755], ["N", "4c", 0.2068, 0.25, 0.639]], "relaxed_in": "r²SCAN", "starting_structure": "a calculated one from the Alexandria database"}, "values": {"r²SCAN_gap_without_the_coupling_eV": 1.48, "r²SCAN_gap_with_the_coupling_eV": 1.48, "valence_top_at": "near k = (0.39, 0, 0.03)", "conduction_bottom_at": "Γ", "valence_spin_splitting_meV": 0, "valence_spin_splitting_coefficient_α_eV_Å": 0, "conduction_spin_splitting_meV": 0, "conduction_spin_splitting_coefficient_α_eV_Å": 0}, "ground_state": {"method": "r²SCAN", "program": "dft", "energy_above_hull_meV_per_atom": 84, "magnetic_order": "none"}, "notes_on_the_results": {"notes": ["Without the coupling, neither edge is a threefold level that lies clear of the other bands, so no split-off energy is given.", "The remaining notes are on the crystal's structure and ground state.", "The crystal lies 84 meV per atom above another structure of this formula, a measured one (COD 4313275) in space group P6_3/m."]}, "run_times": {"this_property": ["r²SCAN+SOC single point with band energies (28 atoms, 24 k-points, with a search for the band edges over many further k-points): 30 s on 16 vCPUs (AMD EPYC)."]}}